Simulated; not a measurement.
{"material": "amorphous Ge₃₅As₃₀Se₃₅", "nominal_atomic_percent": {"As": 30.0, "Ge": 35.0, "Se": 35.0}, "how_its_cells_were_made": "A learned potential (a NEP) cooled 6 melts of about 100 atoms (starting temperature 1200 K) at 0.7 K/ps, under 0.3 GPa, and another, PET-MAD, annealed them. VASP, in r²SCAN+rVV10 without spin, then relaxed each glass's atoms and volume at 0 K. The melts were cooled under a load, which was chosen to bring six trial glasses near their measured densities. So fast a quench leaves more disorder than a real glass has, and the composition may really crystallise or unmix.", "cells": 6, "density": {"method": "The volume that VASP's r²SCAN+rVV10 gave after the learned potential's quench.", "known_error": "It was about 4% under the measured density in 32 chalcogenide glasses and films.", "g_per_cm3": 4.7}, "thermal_conductivity": {"method": "Calculated by the harmonic theory of Allen and Feldman, in r²SCAN+rVV10 without spin, by our plane-wave PAW DFT code. That relaxed each cell's atoms again at its volume, to 0.003 eV/Å, and found its force constants by perturbation theory, at 300 eV and Γ. They were interpolated to 4×4×4 wavevectors, with the long-ranged forces of the Born charges. Those forces are left out in cell 1, where the filled and empty levels at that k-point, which may be a defect's, lie within 0.5 eV, and the levels there are smeared by 0.05 eV. A mode's diffusivity sums its couplings to the others by the heat flux, and we gave that sum's delta function a Gaussian's standard deviation of 0.44 to 0.47 meV, which is four spacings of the lower half of the modes. The modes have Bose–Einstein statistics, and the structure is frozen at every temperature. Anharmonicity, the long free paths of sound waves, any electrons' heat and a film's interfaces are left out.", "known_error": "It usually reads low, and it failed its check on changes. For about 35 chalcogenide glasses and films at room temperature, it gave a median of about 0.75 of the measured value, and 0.6 to 1.15 for eight in ten. Most bulk selenides read about 0.7, as did Ge₂Sb₂Te₅, the best-measured film, while one laboratory's films and two Te-rich glasses mostly read high. It followed the changes among bulk Ge–Ga–Se glasses, but among like tellurides it did worse than assuming none. Other temperatures are unchecked, and many such glasses soften or crystallise below 600 K.", "numerical_tests": "In tests on about ten chalcogenide cells, another k-point moved the value at 300 K by up to 4%, and the recommended 500 eV by about 1% at most. Leaving out the Born charges' forces lowered it by 2 to 6%. VASP's force constants, with our own sum, gave 7% more in one cell. Twice the atoms moved GeSe₂'s by −1 ± 3%.", "at_300_k_w_per_m_k": 0.186, "its_standard_error_over_the_cells": 0.002, "by_cell_at_300_k_w_per_m_k": {"1": 0.187, "2": 0.193, "3": 0.191, "4": 0.183, "5": 0.183, "6": 0.178}, "thermal_diffusivity_at_300_k_mm2_per_s": 0.127, "by_temperature_w_per_m_k": {"100 K": 0.164, "150 K": 0.176, "200 K": 0.181, "250 K": 0.184, "300 K": 0.186, "400 K": 0.187, "500 K": 0.188, "600 K": 0.188}}, "minimum_thermal_conductivity": {"method": "Cahill and Pohl's formula, for comparison, with the speeds of sound from Voigt's averages of VASP's r²SCAN+rVV10 elastic constants. For those a learned potential proposed how the ions follow a strain.", "known_error": "It reads high. For about 35 chalcogenides, the value at 300 K was a median 1.3 times the measured one, and 1.1 to 2.1 for eight in ten. Such cells' Young's moduli average about 14% under the measured ones, so the speeds are probably a little low.", "longitudinal_and_transverse_speeds_km_per_s": [2.86, 1.6], "at_300_k_w_per_m_k": 0.37, "at_high_temperature_w_per_m_k": 0.38}, "thermodynamics": {"method": "Our harmonic sums over the same r²SCAN+rVV10 modes of our DFT code, at constant volume.", "known_error": "They weren't checked against measurements. They leave out anharmonicity, expansion, the glass transition and the configurational entropy.", "heat_capacity_j_per_g_k": {"100 K": 0.221, "150 K": 0.269, "200 K": 0.292, "250 K": 0.305, "300 K": 0.312, "400 K": 0.32, "500 K": 0.323, "600 K": 0.325}, "vibrational_entropy_at_300_k_j_per_k_and_mole_of_atoms": 38.3, "zero_point_energy_mev_per_atom": 28.4}, "vibrations": {"method": "Our sums over the same harmonic r²SCAN+rVV10 modes and Allen–Feldman diffusivities of our DFT code, with the cells pooled. A participation ratio is 1 where all atoms share a mode's energy equally.", "known_error": "They weren't checked against measurements. In four cells of various glasses, VASP's wavenumbers agreed within about 5 cm⁻¹ (root mean square). So small a cell describes the lowest band poorly, and overstates a localised mode's participation ratio.", "columns": ["per cent of the modes", "their mean diffusivity in mm²/s", "per cent of the conductivity at 300 K", "their mean participation ratio at Γ", "per cent of the infrared intensity at Γ, by the Born charges of cells 2, 3, 4, 5 and 6"], "by_wavenumber_per_cm": {"0 to 20": [1.0, 0.848, 6.8, 0.24, 0.0], "20 to 40": [5.8, 0.372, 17.8, 0.43, 0.8], "40 to 60": [9.0, 0.272, 20.4, 0.46, 1.9], "60 to 80": [10.3, 0.21, 17.9, 0.46, 2.9], "80 to 100": [10.5, 0.165, 14.2, 0.49, 4.0], "100 to 120": [8.5, 0.124, 8.6, 0.45, 4.0], "120 to 140": [5.3, 0.073, 3.1, 0.34, 2.9], "140 to 160": [3.3, 0.035, 0.9, 0.17, 5.4], "160 to 180": [4.6, 0.04, 1.5, 0.18, 6.8], "180 to 200": [5.3, 0.032, 1.3, 0.19, 8.0], "200 to 220": [6.2, 0.028, 1.4, 0.18, 11.1], "220 to 240": [8.5, 0.029, 1.9, 0.19, 14.0], "240 to 260": [8.7, 0.033, 2.1, 0.2, 17.3], "260 to 280": [8.0, 0.027, 1.5, 0.16, 12.4], "280 to 300": [4.2, 0.017, 0.5, 0.09, 6.8], "300 to 320": [0.7, 0.005, 0.0, 0.05, 1.5]}}, "dielectric_response": {"method": "Perturbation theory in r²SCAN+rVV10 by our DFT code, on one shifted k-point, with the ions' part from the harmonic modes at Γ. One soft mode can dominate that part in a cell, so these are medians over cells 2, 3, 4, 5 and 6.", "known_error": "These weren't checked against measurements, and defect levels in a quenched cell's gap can inflate them. In 99 chalcogenide cells the electronic constant was a median 6% above that of a method in VASP, and the static one 9%. In cells 2, 3, 4, 5 and 6, the program warned that the k-points may be too few for this response.", "electronic_dielectric_constant": 11.3, "static_dielectric_constant": 16.1, "mean_born_charges_e": {"As": -0.24, "Ge": 1.94, "Se": -1.8}}, "run_times": ["r²SCAN+rVV10 relaxation, perturbation theory and Allen–Feldman sums in our DFT code (100 atoms): 901 s on 16 vCPUs (AMD EPYC).", "r²SCAN+rVV10 relaxation, perturbation theory with a field and Allen–Feldman sums in our DFT code, 5 runs (100 atoms): 911 to 1,139 s each on 16 vCPUs (AMD EPYC)."]}